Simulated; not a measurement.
{"fragment": "Al(acac)(CH3)2", "formula": "AlC7H13O2", "abbreviations": {"acac": "acetylacetonate, C5H7O2"}, "face": "RuAl(100)", "about": "Part of a network of reactions for the thermal atomic layer deposition of RuAl on itself. The slab was cut from the crystal at rev-vdW-DF2's lattice (a = 2.993 Å), and is 8.8 Å thick, with its lowest 57% of atoms held and Al outermost. In rev-vdW-DF2 it had the lowest surface energy of 8 endings of 5 low-index faces that aren't polar, each in its smallest cell, at chemical potentials midway between those of the film's equilibria with its two neighbouring solids. In rev-vdW-DF2's tests of this slab with Cl, CO and an adatom, a finer k-mesh than the energies' moved an energy of adsorption by up to 0.02 eV (0.9%), a wider cell (where the site was the same) by 0.02 eV (0.9%), and more held layers by 0.02 eV (1.2%), where the percentages are of those energies' mean size.", "method": "Plane-wave PAW DFT. rev-vdW-DF2 made the structures and vibrations, from starts that learned potentials proposed, and r²SCAN+rVV10, optB88-vdW and RPBE are single points on those structures. optB88-vdW is close kin to rev-vdW-DF2, so their agreement shows little, and RPBE has no dispersion, so it binds large fragments too weakly. A star marks what is adsorbed. Each fragment is alone in its cell on a clean face, where a film that grows is crowded and rough. Energies are electronic, with no zero-point energy unless they say so. The slab is Al72Ru54, with its lowest 72 atoms held, in a cell of 1.61 nm² by 27.5 Å, with a dipole correction. Its k-mesh is 2×2 shifted for structures and 3×3 for energies, which are extrapolated from a Gaussian smearing of 0.2 eV. Each energy had a search for lower electronic states. rev-vdW-DF2's also tested for a magnet, and the other methods have spin only where it found one. Free molecules and solids were relaxed in rev-vdW-DF2 too, in cells and meshes of their own, and each method has one cutoff for them and the slab. Atoms count as bonded within 1.22 times the sum of their covalent radii plus 0.1 Å, and hollows of different stacking aren't told apart. Wavenumbers are with the slab held still, so by the reduced mass the stretch of a bond to one of its atoms is too low, by up to about half where that atom is much the lighter.", "search": "The learned potential PET-MAD relaxed 112 starts, which were made by docking it at random sites. It then tried 96 changes to the lowest. Another learned potential relaxed 144 more starts. DFT relaxed 4 of the proposed structures.", "known_errors": ["Against 9 binding energies of H, O and small molecules on Ru, Rh and Ir, derived from measurements, the mean absolute error was 0.33 eV (29% of the mean size) in rev-vdW-DF2, 0.49 (43%) in r²SCAN+rVV10, 0.33 (29%) in optB88-vdW and 0.29 (25%) in RPBE. In rev-vdW-DF2, all of them were too strong. RPBE's error is mostly that of NH₃ and two alkanes, which it binds too weakly or not at all. In rev-vdW-DF2, 7 differences between them of over 0.2 eV (0.61 on average) were 25% off, and 100% had the right sign. So rev-vdW-DF2 missed our pass mark (0.2 eV and 25%, with differences under 50% off and 85% right in sign). Trends between faces are barely tested. No measured case had a halogen, a precursor or a large ligand, or was on Mo or a compound.", "In all 26 whole reactions that were checked against tabulated enthalpies (of metal halides, carbonyls and RuO₄), all four methods put the way from the gaseous precursor to the film too far uphill, by a mean 1.6 to 1.9 eV a molecule (47% to 57% of the mean size). Their spread doesn't show this error, and how it's shared among the steps is unknown.", "A random 75 early fragments were searched again, about three times as hard and from another seed. In rev-vdW-DF2 that found a state over 0.1 eV lower (3% of a mean formation energy) in 6 of them, by at most 0.8 eV. The larger ones among them had had about 50 to 65 starts on PET-MAD, where later ones have 112."], "first_starts_that_became_something_else_on_PET-MAD": {"Al(acac)(CH3)* + CH3*": 10, "Al(CH3C(O)CC(CH3)O)(CH3)2* + H*": 5}, "adsorption_energy_eV": {"reaction": "Al(acac)(CH3)2(g) → Al(acac)(CH3)2*", "rev-vdW-DF2": -2.65, "r²SCAN+rVV10": -2.65, "optB88-vdW": -2.82, "RPBE": -0.83, "range": "1.99 eV, 89% of their mean size (0.17 eV without RPBE)", "signs": "agree"}, "formation_energy_eV": {"reaction": "Al(solid) + 7 CH4(g) + 2 H2O(g) → Al(acac)(CH3)2* + 9.5 H2(g)", "rev-vdW-DF2": 2.03, "r²SCAN+rVV10": 2.72, "optB88-vdW": 1.49, "RPBE": 4.96, "range": "3.47 eV, 124% of their mean size (1.23 eV without RPBE)", "signs": "agree"}, "desorption": {"about": "Whole, by detailed balance with an ideal gas, assuming that every collision sticks with no barrier, on 15 sites a nm². It may react sooner. The adsorbate's atoms vibrate harmonically on a rigid slab, with imaginary modes and those under 50 cm⁻¹ raised to that, which understates the entropy of what is loosely bound.", "°C": [200, 300, 400], "rev-vdW-DF2_zero_point_change_on_adsorbing_eV": -0.02, "free_energy_of_adsorption_at_10_Pa_eV": {"rev-vdW-DF2": [-1.07, -0.73, -0.4], "r²SCAN+rVV10": [-1.07, -0.74, -0.41], "optB88-vdW": [-1.24, -0.91, -0.58]}, "log10_rate_constant_per_s": {"rev-vdW-DF2": [-7.6, -2.7, 0.7], "r²SCAN+rVV10": [-7.6, -2.7, 0.7], "optB88-vdW": [-9.4, -4.2, -0.6], "range": [1.8, 1.5, 1.3]}, "unbound_at_this_structure_or_too_weakly_bound_for_a_rate_in": ["RPBE"]}, "in_rev-vdW-DF2": {"bonded": "C to 1 Al (×2); O to 1 Al (×2)", "bonds_to_the_slab_Å": {"C14–Al(s)": [2.49], "O15–Al(s)": [1.94], "C18–Al(s)": [2.19], "O23–Al(s)": [1.92]}, "own_bonds_Å": {"Al1–C2": 1.98, "Al1–C6": 1.97, "C10–C14": 1.5, "Al1–O15": 1.89, "C14–O15": 1.43, "C14–C16": 1.39, "C16–C18": 1.45, "C18–C19": 1.52, "Al1–O23": 1.86, "C18–O23": 1.48}, "bader_charge_e": -1.83, "bader_charges_e": {"Al1": 2.39, "C2": -0.68, "C6": -0.69, "C10": 0.04, "C14": 0.18, "O15": -1.41, "C16": -0.09, "C18": -0.04, "C19": 0.04, "O23": -1.41}, "work_function_eV": {"clean": 3.39, "with_it": 3.54}, "largest_move_of_a_slab_atom_Å": 0.17, "wavenumbers_cm-1": "41 76 81 94 115 134 150 163 181 187 191 206 223 235 241 243 278 304 360 375 421 465 510 547 560 574 586 603 659 661 692 705 742 807 841 928 987 1009 1011 1035 1131 1165 1192 1203 1268 1345 1350 1369 1398 1405 1406 1410 1410 1431 1441 1517 2867 2903 2906 2920 2938 2952 2955 2966 2975 2992 3004 3010 3050", "poses_and_their_eV_above_it_on_the_structures_mesh": [["C to 1 Al (×2); O to 1 Al (×2)", 0.0], ["Al to 1 Al; C to 1 Al (×2); O to 1 Al (×2)", 0.71]], "structure_Å": "Al1 0.00 0.00 3.07; C2 -1.27 1.52 3.02; H3 -2.25 1.29 2.57; H4 -1.47 1.84 4.05; H5 -0.87 2.41 2.49; C6 0.44 -0.53 4.92; H7 1.16 -1.36 5.04; H8 0.85 0.33 5.47; H9 -0.48 -0.82 5.45; C10 -0.06 -3.71 3.01; H11 -0.92 -4.13 2.47; H12 0.70 -4.49 3.13; H13 -0.42 -3.41 4.01; C14 0.50 -2.51 2.30; O15 -0.50 -1.51 2.05; C16 1.82 -2.11 2.46; H17 2.50 -2.87 2.85; C18 2.45 -0.85 2.12; C19 3.59 -0.42 3.02; H20 4.32 -1.24 3.14; H21 4.11 0.44 2.59; H22 3.23 -0.13 4.02; O23 1.49 0.27 1.99; Al(s) 1.16 -3.36 0.05; Al(s) -0.90 -1.35 0.16; Al(s) 3.21 -1.29 0.11; Al(s) 1.23 0.75 0.15"}, "run_times": ["a search for a fragment's poses with the learned potential PET-MAD (149 atoms): 1,213 s on 16 vCPUs (AMD EPYC).", "relaxations with a learned potential, and not DFT (149 atoms): 38 s on one shared H100.", "rev-vdW-DF2 relaxation of a slab, 5 runs (126 to 149 atoms): 84 to 656 s each on 16 vCPUs (AMD EPYC).", "rev-vdW-DF2 single point on a slab, with a search for lower electronic states, 3 runs (126 to 149 atoms): 52 to 442 s each on 16 vCPUs (AMD EPYC).", "r²SCAN+rVV10 single point on a slab, with a search for lower electronic states, 2 runs (126 to 149 atoms): 325 to 386 s each on 16 vCPUs (AMD EPYC).", "optB88-vdW single point on a slab, with a search for lower electronic states, 2 runs (126 to 149 atoms): 83 to 91 s each on 16 vCPUs (AMD EPYC).", "RPBE single point on a slab, with a search for lower electronic states, 2 runs (126 to 149 atoms): 63 to 122 s each on 16 vCPUs (AMD EPYC).", "rev-vdW-DF2 force constants of an adsorbate by finite differences in the DFT code, 4 runs (149 atoms): 1,101 to 1,632 s each on 16 vCPUs (AMD EPYC, Intel Xeon)."]}